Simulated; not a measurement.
{"formula": "Ca5Bi3F", "space_group": "I4/mcm", "property": "point defect", "of": {"defect": "C on Bi's site", "site": ["Bi", "8h", 0.3429, 0.8429, 0]}, "method": {"name": "r²SCAN+rVV10 supercell at one k-point, searched from several starting structures in PBEsol, corrected for its size, and set against HSE06's band edges", "program": "VASP 6.6.1, with our DFT code for the band edges and the permittivity, and pydefect 0.10.1 for the correction", "known_error": "Twenty-four acceptors' levels were 0.26 eV from measured ones on average, and mostly too deep; formation energies were 0.5 eV off for Schottky and Frenkel pairs, nearly all in halides, and a like calculation of neutral oxygen vacancies was 0.8 eV off."}, "notes": ["Charges from +1 to −1 were calculated, in a supercell of 72 atoms whose images lie 12.2 Å apart. There, at one mean-value k-point, away from Γ, VASP relaxed ten defect structures with PBEsol, and then, with r²SCAN+rVV10, the best at each charge that the defect held. A relaxation stops, often at its first step in the second functional, once it is predicted to gain under 4 meV more in the first or 8 meV in the second, and that gain is counted. One that runs out of steps may have up to 50 meV left. The size correction (after Kumagai and Oba) uses a static permittivity of 18 to 25 by axis, from our DFT code's perturbation theory with r²SCAN. That functional gives this crystal a direct gap of only 0.48 eV, so the permittivity is a rough one, from a coarse k-mesh that avoids the points of high symmetry. Of two sites it is on the one that is lowest at a charge of −1, by 1.48 eV in PBEsol. Its other charges were started only there, and on another site its levels may differ.", "F₂ is taken as no richer than at 1000 K and 1 bar, and all else is at 0 K.", "Only the nearest neighbours are listed, so longer bonds may be left out.", "The remaining notes are on the crystal's structure and ground state.", "Without spin–orbit coupling, the gap in r²SCAN+rVV10 of a compound of Pb, Bi or Po can be far wider than the real one, as it is in PbTe and Bi₂Te₃.", "With spin–orbit coupling a gap in r²SCAN+rVV10 is usually too narrow, so it needn't be nearer the real one than the gap without."], "caution": "Some of these results are doubtful; see the notes after them.", "structure": {"cell": {"a": 8.601, "c": 13.937}, "sites": [["Ca", "4c", 0, 0, 0], ["Ca", "16l", 0.1466, 0.6466, 0.1421], ["Bi", "4a", 0, 0, 0.25], ["Bi", "8h", 0.3429, 0.8429, 0], ["F", "4b", 0, 0.5, 0.25]], "relaxed_in": "r²SCAN+rVV10", "starting_structure": "a guess, made by putting other elements into another crystal's structure, and relaxing or resizing it with learned potentials"}, "values": {"host_band_gap_eV": 0.42, "stable_charges": [0, -1], "transition_levels": [{"charges": "0/-1", "above_valence_band_eV": 0.01, "below_conduction_band_eV": 0.42, "kind": "shallow acceptor"}], "formation_energy_with_fermi_level_at_valence_band_top_eV": {"0": 2.39, "-1": 2.4}, "formation_energy_with_fermi_level_in_mid_gap_eV": 2.19, "growth_for_these_energies": {"favours_the_defect": "most", "chemical_potentials_from_elements_at_0_K_eV": {"C": -0.16, "Bi": -1.96}, "in_equilibrium_with": ["solid CaF₂ from the Materials Project", "solid Ca₅Bi₃ from the Materials Project", "solid Ca₂C₃ from our own calculations"]}}, "ground_state": {"method": "r²SCAN+rVV10", "program": "our DFT code", "energy_above_hull_meV_per_atom": 0, "magnetic_order": "none"}, "notes_on_the_results": {"notes": ["Aligned by the mean electrostatic potential, HSE06's valence-band top lies 0.10 eV below r²SCAN+rVV10's, and its conduction-band bottom 0.09 eV below r²SCAN+rVV10's, whose gap is 0.41 eV with the supercell's settings. Spin–orbit coupling is left out, and may narrow that gap by up to about 1 eV. Unless it is said below, a deep level stays put while those edges move, so its depth changes by that edge's shift.", "The level (0/−1) is shallow: no deeper state of its hole was found by a search that began in PBEsol, and a hydrogen-like model with a calculated band mass of 0.29 free-electron masses binds it by under 0.01 eV.", "At a charge of −1, it has 6 Ca at 2.52 to 3.04 Å, where Bi had 8 Ca at 3.10 to 3.28 Å (of which 2 Ca are now 3.65 to 4.02 Å away), and lies 0.5 Å off the site, and 2 Ca atoms have moved 0.8 to 1.0 Å towards the defect's site.", "With the Fermi level at the valence-band top, the formation energy is 3.41 eV at a charge of +1. By these runs that charge is never stable, and in a larger cell the defect may not keep it."]}, "run_times": {"this_property": ["Our DFT code, r²SCAN single point, 2 runs (18 atoms): 12 s (16 k-points) and 19 s (75 k-points) on 4 vCPUs (AMD EPYC).", "Our DFT code, r²SCAN single point with band energies (18 atoms, 75 k-points, bands at 49 k-points): 19 s on 16 vCPUs (AMD EPYC).", "Our DFT code, r²SCAN single point with band energies (18 atoms, 75 k-points, bands at 3 k-points): 18 s on 4 vCPUs (AMD EPYC).", "Our DFT code, HSE06 single point with band energies (18 atoms, 32 k-points, bands at 1 k-point): 2.6 min on 16 vCPUs (AMD EPYC).", "Our DFT code, r²SCAN single point with band energies (18 atoms, 75 k-points, bands at 4 k-points): 16 s on 4 vCPUs (AMD EPYC).", "Our DFT code, r²SCAN DFPT permittivity and Born charges with their ground state (18 atoms, 16 k-points): 2.9 min on 16 vCPUs (AMD EPYC).", "Our DFT code, r²SCAN DFPT Γ-point phonons with their ground state (18 atoms, 16 k-points): 18 min on 16 vCPUs (AMD EPYC).", "pydefect, finite-size charge corrections, 11 runs: 2 s each on 4 vCPUs, summing to 22 s.", "Its runs, timed or not, include those on the perfect crystal, and any on an element, but not those behind its hull of competing phases."]}}